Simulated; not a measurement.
{"formula": "C15H10ClNOS2", "space_group": "P-1", "property": "refractive index and optical absorption", "method": {"name": "r²SCAN+rVV10 by independent particles, moved to HSE06's gap, without excitons, local fields, phonons or spin–orbit coupling", "program": "dft", "known_error": "In our tests on three crystals of molecules or rare-gas atoms the refractive index was 6 to 9% too high, partly because their relaxed cells are denser than the measured ones."}, "notes": ["Local fields, which are strong in a molecule or a molecular ion, would lower the index most along its bonds, and can halve the birefringence, though they hardly changed a carbonate's.", "The onsets rest on HSE06's gap, which is too narrow in such crystals, and leave out excitons, which lower a real edge and so take back much of that error, or reverse it. In our two tests, that gap lay 0.3 and 0.4 eV above the measured edge of absorption.", "Coordinates of k are in the reciprocal axes of the conventional cell.", "The remaining notes are on the crystal's structure and ground state.", "In a crystal of molecules, the gap in r²SCAN+rVV10 was typically 35 to 45% narrower than by G₀W₀ in our tests."], "values": {"refractive_index_at_long_wavelengths": 1.92, "electronic_permittivity": 3.68, "refractive_index_at_589_nm": 2.0, "refractive_index_at_589_nm_by_polarisation": {"at 22° from b": 1.72, "at 24° from c": 2.09, "at 12° from a": 2.18}, "birefringence_at_long_wavelengths": 0.385, "birefringence_at_589_nm": 0.459, "abbe_number": 13, "onset_of_direct_absorption_at_1_per_μm_eV": 3.44, "onset_above_band_gap_eV": 0.05, "onset_of_direct_absorption_at_10_per_μm_eV": 3.53, "direct_absorption_at_589_nm_per_μm": 0, "efficiency_of_an_ideal_solar_cell_0.5_μm_thick_by_direct_absorption_percent": 1.5}, "structure": {"cell": {"a": 8.046, "b": 7.914, "c": 10.525, "alpha": 91.27, "beta": 97.2, "gamma": 94.36}, "sites": [["C", "2i", 0.0042, 0.2261, 0.4986], ["C", "2i", 0.0865, 0.6328, 0.7372], ["C", "2i", 0.076, 0.406, 0.3254], ["C", "2i", 0.1184, 0.332, 0.4432], ["C", "2i", 0.1565, 0.8103, 0.5662], ["C", "2i", 0.1533, 0.9511, 0.1538], ["C", "2i", 0.2018, 0.7409, 0.6844], ["C", "2i", 0.195, 0.5274, 0.2681], ["C", "2i", 0.2091, 0.8665, 0.053], ["C", "2i", 0.2618, 0.9964, 0.2662], ["C", "2i", 0.2779, 0.3571, 0.0609], ["C", "2i", 0.3769, 0.8278, 0.0648], ["C", "2i", 0.3935, 0.2732, 0.9867], ["C", "2i", 0.428, 0.9576, 0.2809], ["C", "2i", 0.4858, 0.8737, 0.1793], ["H", "2i", 0.0411, 0.1729, 0.591], ["H", "2i", 0.0235, 0.9815, 0.1468], ["H", "2i", 0.1216, 0.5757, 0.8285], ["H", "2i", 0.1256, 0.8264, 0.9672], ["H", "2i", 0.1298, 0.5869, 0.1859], ["H", "2i", 0.2457, 0.8928, 0.5227], ["H", "2i", 0.2145, 0.0641, 0.3429], ["H", "2i", 0.2521, 0.6255, 0.3381], ["H", "2i", 0.3266, 0.7678, 0.7359], ["H", "2i", 0.4896, 0.0074, 0.6315], ["O", "2i", 0.132, 0.3707, 0.0181], ["N", "2i", 0.4497, 0.7445, 0.9734], ["S", "2i", 0.3172, 0.1915, 0.8335], ["S", "2i", 0.374, 0.4326, 0.2134], ["Cl", "2i", 0.3216, 0.3699, 0.5225]], "relaxed_in": "r²SCAN+rVV10", "starting_structure": "a measured one from the Crystallography Open Database"}, "ground_state": {"method": "r²SCAN+rVV10", "program": "dft", "energy_above_hull_meV_per_atom": 243, "magnetic_order": "none"}, "notes_on_the_results": {"notes": ["Every transition is moved up by 0.73 eV, which makes the least direct gap 3.44 eV, as in HSE06. The band gap in HSE06 is 3.39 eV, and without phonons nothing is absorbed between the two.", "The transition across r²SCAN+rVV10's least direct gap, at the zone-boundary point k = (0, 0.5, −0.5), is forbidden or nearly so: its Kane energy 2|p|²/m is under 0.01 eV. The first transition at that point whose mean Kane energy is 1 eV or more lies 0.13 eV higher. But absorption is strong just above that gap, so the transition across the least direct gap doesn't describe the edge.", "Some polarisation reaches 1 per μm at 3.44 eV, and at 3.57 eV all of them do, a spread of 0.13 eV. The first polarisation lies at 36° from a and the last at 35° from b, 89° apart.", "Up to 10 eV, the mean ε₂, smoothed by 0.1 eV, has peaks of 2.9 at 3.6 eV, 2.8 at 4.1 eV, 6.3 at 5.8 eV and 1.7 at 7.5 eV.", "The remaining notes are on the crystal's structure and ground state.", "Its volume ends 7% smaller than in the measured structure from which it began. The calculation leaves out thermal and zero-point expansion."]}, "run_times": {"this_property": ["HSE06 single point with band energies (60 atoms, 18 k-points, bands at 7 k-points): 65 s on 32 vCPUs (Intel Xeon).", "r²SCAN+rVV10 single point with independent-particle optics (60 atoms, 30 k-points, 254 bands, k·p interpolation between the k-points): 98 s on 16 vCPUs (Intel Xeon).", "r²SCAN+rVV10 single point with independent-particle optics (60 atoms, 30 k-points, 1 k-point for the optics, 87 empty bands): 63 s on 16 vCPUs (Intel Xeon).", "Together these used 78 vCPU-minutes."]}}